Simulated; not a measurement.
{"formula": "YMgRh4In2", "space_group": "P4/mmm", "property": "Bader charges", "method": {"name": "r²SCAN, with Bader's analysis of the density", "program": "our DFT code", "known_error": "In our tests on over 100 crystals, our DFT code's and VASP's mean charges of an element differed by 0.01 e in the median, and by about 0.3 e at most, in perchlorates, where our DFT code's match a calculation with all the electrons."}, "notes": ["Sites are numbered by element in the order of the structure's list, and are given only where an element's atoms differ by 0.05 e or more.", "A Bader charge is not an oxidation state: in a salt it's usually smaller, and in an alloy it also counts how the atoms share the space.", "Our own script averages the atoms' charges, and gives any maximum of the density on a bond between two like atoms of a non-metal or metalloid to those atoms.", "Electrons between the atoms, as in an electride, count as an atom's unless the density has a maximum there."], "values": {"mean_charges_e": {"Y": 1.64, "Mg": 1.6, "Rh": -1.03, "In": 0.43}, "charges_of_unlike_sites_e": {"In1": 0.49, "In2": 0.38}, "mean_basin_volumes_Å3": {"Y": 13.0, "Mg": 5.4, "Rh": 20.7, "In": 16.4}}, "structure": {"cell": {"a": 4.551, "c": 6.475}, "sites": [["Y", "1a", 0, 0, 0], ["Mg", "1d", 0.5, 0.5, 0.5], ["Rh", "4i", 0, 0.5, 0.2624], ["In", "1b", 0, 0, 0.5], ["In", "1c", 0.5, 0.5, 0]], "relaxed_in": "r²SCAN", "starting_structure": "a calculated one from the Open Quantum Materials Database"}, "ground_state": {"method": "r²SCAN", "program": "our DFT code", "energy_above_hull_meV_per_atom": 0, "magnetic_order": "none"}, "run_times": {"this_property": ["Our DFT code, r²SCAN single point with Bader charges (8 atoms, 640 k-points): 18 s on 4 vCPUs (Intel Xeon)."]}}